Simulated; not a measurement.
{"formula": "LaPd2Si2", "space_group": "I4/mmm", "property": "vacancy", "of": {"defect": "Si vacancy", "charge": 0}, "method": {"name": "r²SCAN supercell, relaxed in a fixed cell", "program": "dft", "known_error": "In 25 pure metals the vacancy's energy was 0.3 eV from the measured one on average and up to 1.1 eV off; no alloy or metallic compound was checked, and of magnetic compounds only two oxides, whose O vacancies were 0.3 and 0.9 eV too high."}, "notes": ["It is in a supercell of 50 atoms that repeats every 9.6 Å.", "In the compound the chemical potential of Si is at most its element's, and wherever it is lower, the vacancy costs less by as much."], "values": {"formation_energy_with_its_atom_put_in_its_element_eV": 2.16, "the_same_with_no_atom_moved_eV": 2.4, "element_as": "Si (space group Fd-3m)", "change_of_net_moment_muB": 0.0}, "structure": {"cell": {"a": 4.293, "c": 9.927}, "sites": [["La", "2a", 0, 0, 0], ["Pd", "4d", 0, 0.5, 0.25], ["Si", "4e", 0, 0, 0.3786]], "relaxed_in": "r²SCAN", "starting_structure": "a calculated one from the Materials Project"}, "ground_state": {"method": "r²SCAN", "program": "dft", "energy_above_hull_meV_per_atom": 0, "magnetic_order": "none"}, "notes_on_the_results": {"notes": ["Relaxing moves the nearest atoms: 1 Si by 0.18 Å outwards; 4 Pd by 0.17 Å outwards.", "A learned potential (PET-OMat) gave DFT its first guess, and found no other low minimum by pushing the atoms around this vacancy."]}, "run_times": {"this_property": ["The learned potential PET-OMat, relaxations of a supercell with a vacancy (49 atoms, 1 defect position): 26 s on 16 vCPUs (Intel Xeon).", "r²SCAN relaxation in a fixed cell, 2 runs (18 k-points, 4 steps): 38 s (50 atoms) and 60 s (49 atoms) on 16 vCPUs (AMD EPYC).", "r²SCAN single point, 4 runs (49 atoms): from 29 s (18 k-points) to 3.8 min (180 k-points) on 16 vCPUs (AMD EPYC), summing to 6.6 min.", "r²SCAN single point, 2 runs (5 atoms): 12 s (180 k-points) and 50 s (1,800 k-points) on 4 vCPUs (AMD EPYC).", "Together these used 2.4 vCPU-hours.", "Its runs, timed or not, include those on the perfect crystal, but not any shared ones behind its element's energy."]}}